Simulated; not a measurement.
{"material": "amorphous Ti₅₀Al₅₀", "nominal_atomic_percent": {"Al": 50, "Ti": 50}, "how_its_cells_were_made": "The learned potential PET-MAD-S 1.6 cooled 6 melts of about 100 atoms (starting temperature 1900 to 2400 K) at 61 to 230 K/ps, with its pressure corrected to DFT's, to 45% of their starting temperature, and then to 300 K in a few ps. VASP, in r²SCAN at one k-point, without spin, then relaxed each glass's atoms and volume at 0 K. So fast a quench leaves more disorder than a real glass has, and the composition may really crystallise or unmix.", "cell": "Number 2 of 6. One cell's values scatter about the glass's.", "atoms_in_the_cell": {"Al": 50, "Ti": 50}, "structure": {"method": "A learned potential's quench, relaxed in r²SCAN by VASP.", "cubic_cell_side_angstrom": 11.821, "positions_angstrom": {"Al": [[11.55, 2.73, 4.94], [8.63, 11.81, 5.31], [9.66, 1.42, 0.27], [6.83, 2.97, 2.83], [2.69, 8.05, 5.46], [9.88, 9.74, 6.22], [10.07, 11.41, 10.27], [7.71, 8.72, 7.14], [7.19, 1.61, 6.91], [2.43, 4.77, 1.06], [3.67, 0.83, 5.08], [8.12, 5.14, 3.84], [9.24, 6.54, 7.7], [6.32, 0.54, 9.09], [6.57, 9.76, 9.3], [2.99, 11.56, 11.64], [4.67, 8.06, 10.0], [0.53, 3.46, 7.43], [7.83, 9.98, 1.86], [0.74, 7.34, 10.24], [5.41, 9.42, 2.26], [5.05, 5.9, 8.19], [5.17, 10.32, 11.69], [5.1, 7.69, 4.28], [0.04, 2.77, 0.62], [2.94, 6.25, 10.77], [9.78, 3.83, 11.21], [11.57, 9.27, 11.44], [7.15, 7.16, 9.22], [1.39, 10.22, 9.28], [7.85, 4.71, 9.86], [0.63, 8.24, 3.79], [10.2, 4.26, 8.68], [8.84, 7.54, 4.77], [5.74, 3.34, 8.91], [11.04, 5.41, 0.87], [5.03, 3.76, 1.04], [11.26, 0.05, 5.23], [4.51, 10.23, 4.63], [11.09, 7.41, 5.89], [2.7, 6.13, 3.33], [3.4, 3.65, 10.76], [1.67, 1.48, 3.63], [3.16, 10.51, 6.86], [10.1, 10.82, 1.08], [2.63, 3.17, 5.74], [8.86, 9.16, 10.55], [2.91, 8.8, 2.59], [5.54, 5.31, 3.43], [7.99, 4.05, 7.14]], "Ti": [[9.66, 7.9, 1.28], [8.57, 1.98, 9.45], [0.72, 4.04, 2.92], [11.4, 2.0, 9.67], [3.94, 5.69, 5.82], [7.15, 9.66, 4.58], [2.22, 1.43, 9.62], [5.58, 5.48, 10.88], [7.28, 2.71, 11.81], [1.1, 7.21, 1.2], [5.61, 3.52, 5.62], [4.87, 1.46, 10.99], [10.0, 1.98, 7.03], [9.94, 6.63, 10.43], [10.24, 4.88, 5.78], [1.5, 0.87, 6.91], [1.72, 10.64, 4.44], [4.54, 6.89, 1.28], [9.62, 3.46, 2.28], [11.12, 1.03, 2.61], [0.88, 10.4, 1.88], [6.24, 0.78, 4.41], [10.16, 9.74, 3.55], [7.82, 5.39, 0.89], [10.79, 8.85, 8.59], [6.86, 8.0, 0.03], [10.74, 6.15, 3.36], [6.77, 6.28, 5.99], [0.17, 6.17, 8.02], [5.0, 8.42, 7.03], [4.24, 1.43, 7.63], [5.83, 0.6, 1.64], [4.07, 10.85, 9.27], [3.78, 3.24, 3.31], [7.52, 11.61, 11.36], [3.45, 11.56, 2.46], [2.99, 4.19, 8.26], [2.59, 7.66, 8.24], [8.41, 0.69, 2.63], [0.74, 9.44, 6.64], [2.53, 2.07, 1.01], [11.27, 11.55, 7.98], [0.47, 0.17, 11.55], [8.72, 2.63, 4.76], [8.57, 11.23, 8.14], [0.77, 4.53, 10.43], [1.1, 5.55, 5.4], [2.58, 8.97, 11.61], [5.93, 11.0, 6.79], [7.23, 7.46, 2.66]]}}, "density": {"method": "The volume that VASP's r²SCAN gave after the learned potential's quench.", "known_error": "Against 31 measured amorphous metals it was 3% high on average, and its root-mean-square error in a change was 9%.", "g_per_cm3": 3.76}, "resistivity": {"method": "Calculated by the Kubo–Greenwood formula, in r²SCAN without spin, by our plane-wave PAW DFT code, at 500 eV on a shifted 3×3×3 mesh. The formula's delta function is broadened to a half-width of 0.1 eV at 1/e of its height. The conductivity is averaged over the axes. The structure is VASP's relaxed one, with no thermal motion, so the temperature enters only by the Fermi function. Spin–orbit coupling, localisation beyond the cell, and a real sample's impurities, voids and surfaces are left out.", "known_error": "It narrowly missed our bar on 93 measured amorphous metals with under 40% of Mn, Fe and Co. It was about 10% low on average, and the root-mean-square error of the logarithm was 26% (32% among films), against 53% for one constant. By a split made afterwards, the 71 that are based on transition metals give 21% against 28%, with 83% of clearly different pairs in the right order, where our bar is 85%. All ten that measure over 300 µΩ cm came out at 0.4 to 0.7 of that. Only one of the 93 held nitrogen, and none was a boride or phosphide of an early transition metal.", "cautions": ["Some of these results are doubtful; see the notes after them."], "at_300_k_microohm_cm": 212.0, "at_other_broadenings_microohm_cm": {"0.05 eV": 209.0, "0.2 eV": 217.0, "0.4 eV": 206.0}, "notes_on_the_results": {"cautions": ["In this cell, the program found no broadening at which the conductivity is level at 300 K.", "The ten checked alloys that were calculated at over 200 µΩ cm came out at 0.5 to 1.4 of their measured values, and mostly too low."]}}, "density_of_states": {"method": "Our sums over the same levels, in r²SCAN without spin, by our plane-wave PAW DFT code, each broadened by exp(−x²/s²) with s = 0.15 eV, and counting both spins.", "known_error": "It wasn't checked against measurements. A measured Sommerfeld coefficient is larger than the bare one, by the electrons' coupling to vibrations and spins.", "at_the_fermi_level_per_ev_and_atom": 0.76}, "run_times": ["r²SCAN ground state and Kubo–Greenwood sums in our DFT code (100 atoms): 153 s on 16 vCPUs (AMD EPYC)."]}